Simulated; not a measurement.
{"material": "amorphous La₀.₈Hf₀.₂O₁.₆ on 4H-SiC", "family": "amorphous insulators on GaN and silicon carbide", "design": {"channel": "4H-SiC", "host": "La", "guest": "Hf", "share": 0.2, "nitrogen": 0}, "what": "one periodic stack of partly crystallised La₀.₈Hf₀.₂O₁.₆ and 4H-SiC(0001), with two interfaces", "formula": "Hf7La28C120H24O68Si120", "method": "Quenched from the melt with the learned potential PET-MAD, and partly relaxed in r²SCAN with the channel's inner planes held. The barriers use this stack's line-up, HSE06 edges for the channel, and dielectric-dependent PBE0 edges for the vibrating glass. The channel is two mirrored halves, whose backs are capped with hydrogen and face each other across a gap.", "check_against_measurements": {"summary": "Barriers for holes were compared with 18 photoemission values from three groups, mostly of simple oxides on GaN. A change of insulator within one group's values was 0.63 eV off, against 1.03 eV for predicting no change, but among the metal oxides alone it was hardly better than predicting no change. Barriers for electrons failed the same check (1.6 eV off, no better than no change), and oxynitrides, the interface's own dipole and the other properties are unchecked.", "properties": {"barrier for holes": {"bar": "missed, with an error in a change of 0.63 eV, where 0.5 was allowed and predicting no change gives 1.03", "least_change_taken_as_resolved": "0.65 eV"}}, "failed": {"barrier for electrons": "an error in a change of 1.63 eV, against a bar of 0.50 and 1.60 for predicting no change"}}, "known_limit": "Against 12 measured cases on GaN and SiC, ten of this method's conduction edges were within about 0.8 eV, as often high as low. MgO's was about 3 eV too low, and that of an oxide of Al and Ti 1.5 eV too high. So a change in the barrier for electrons between insulators was no better than predicting none.", "caveats": ["By our own rule, a cell is partly crystallised if its cations' strongest Bragg peak is over half a perfect crystal's. Glassy ones have 0.15 to 0.4 of it, and some lie between.", "The hybrid's gaps of these glasses can miss those of real films by about 2 eV either way. Silica's is 9.9 eV against a measured 8.9 (Afanas'ev and Stesmans, 2000), and MgO's barriers on GaN are 2.3 eV for holes and 0.1 for electrons, against a measured 1.2 and 2.8 (Supardan and colleagues, 2019)."], "quench_ps": 13.8, "partly_crystallised": true, "strongest_bragg_peak_of_the_cations": 0.636, "barriers_ev": {"electrons": 0.301, "holes": 1.928}, "r2scan_gap_at_one_k_point_ev": 1.734, "largest_force_left_ev_angstrom": 0.069, "structure_from_learned_potential": {"lattice_angstrom": [[9.228, 5.328, 0.0], [-9.228, 5.328, 0.0], [0.0, 0.0, 46.317]], "sites_fractional": [["Si", 0.0017, 0.5011, 0.5927], ["Si", 0.1645, 0.8332, 0.5893], ["Si", 0.9917, 0.9911, 0.5904], ["Si", 0.1703, 0.3397, 0.5916], ["Si", 0.3334, 0.6715, 0.5906], ["Si", 0.3298, 0.1636, 0.5933], ["Si", 0.5022, 0.5062, 0.5937], ["Si", 0.664, 0.8414, 0.5914], ["Si", 0.4949, 0.998, 0.5921], ["Si", 0.6674, 0.3297, 0.5942], ["Si", 0.8361, 0.6661, 0.5919], ["Si", 0.8423, 0.1698, 0.5912], ["C", 0.1643, 0.6663, 0.5774], ["C", 0.3319, 0.0015, 0.5779], ["C", 0.1638, 0.1653, 0.5796], ["C", 0.3373, 0.5039, 0.5781], ["C", 0.4984, 0.8366, 0.5771], ["C", 0.4995, 0.3339, 0.5808], ["C", 0.6692, 0.6713, 0.5798], ["C", 0.8325, 0.001, 0.5769], ["C", 0.6676, 0.1647, 0.5796], ["C", 0.8321, 0.4972, 0.5793], ["C", 0.998, 0.83, 0.5766], ["C", 0.0038, 0.3383, 0.5779], ["Si", 0.1658, 0.666, 0.537], ["Si", 0.3334, 0.0007, 0.5372], ["Si", 0.1664, 0.1665, 0.5379], ["Si", 0.3344, 0.5006, 0.5374], ["Si", 0.4999, 0.8343, 0.5369], ["Si", 0.4998, 0.3335, 0.5385], ["Si", 0.6669, 0.6674, 0.538], ["Si", 0.8329, 0.0001, 0.5368], ["Si", 0.6667, 0.1663, 0.538], ["Si", 0.8329, 0.4991, 0.5379], ["Si", 0.9992, 0.8324, 0.5366], ["Si", 0.0007, 0.3346, 0.5373], ["C", 0.1667, 0.5, 0.5238], ["C", 0.3333, 0.8333, 0.5238], ["C", 0.1667, 1.0, 0.5238], ["C", 0.3333, 0.3333, 0.5238], ["C", 0.5, 0.6667, 0.5238], ["C", 0.5, 0.1667, 0.5238], ["C", 0.6667, 0.5, 0.5238], ["C", 0.8333, 0.8333, 0.5238], ["C", 0.6667, 1.0, 0.5238], ["C", 0.8333, 0.3333, 0.5238], ["C", 0.0, 0.6667, 0.5238], ["C", 0.0, 0.1667, 0.5238], ["Si", 0.1667, 0.5, 0.4829], ["Si", 0.3333, 0.8333, 0.4829], ["Si", 0.1667, 1.0, 0.4829], ["Si", 0.3333, 0.3333, 0.4829], ["Si", 0.5, 0.6667, 0.4829], ["Si", 0.5, 0.1667, 0.4829], ["Si", 0.6667, 0.5, 0.4829], ["Si", 0.8333, 0.8333, 0.4829], ["Si", 0.6667, 1.0, 0.4829], ["Si", 0.8333, 0.3333, 0.4829], ["Si", 0.0, 0.6667, 0.4829], ["Si", 0.0, 0.1667, 0.4829], ["C", 0.1667, 0.6667, 0.4693], ["C", 0.3333, 0.0, 0.4693], ["C", 0.1667, 0.1667, 0.4693], ["C", 0.3333, 0.5, 0.4693], ["C", 0.5, 0.8333, 0.4693], ["C", 0.5, 0.3333, 0.4693], ["C", 0.6667, 0.6667, 0.4693], ["C", 0.8333, 0.0, 0.4693], ["C", 0.6667, 0.1667, 0.4693], ["C", 0.8333, 0.5, 0.4693], ["C", 0.0, 0.8333, 0.4693], ["C", 0.0, 0.3333, 0.4693], ["Si", 0.1667, 0.6667, 0.4286], ["Si", 0.3333, 0.0, 0.4286], ["Si", 0.1667, 0.1667, 0.4286], ["Si", 0.3333, 0.5, 0.4286], ["Si", 0.5, 0.8333, 0.4286], ["Si", 0.5, 0.3333, 0.4286], ["Si", 0.6667, 0.6667, 0.4286], ["Si", 0.8333, 0.0, 0.4286], ["Si", 0.6667, 0.1667, 0.4286], ["Si", 0.8333, 0.5, 0.4286], ["Si", 0.0, 0.8333, 0.4286], ["Si", 0.0, 0.3333, 0.4286], ["C", 1.0, 0.5, 0.4151], ["C", 0.1667, 0.8333, 0.4151], ["C", 0.0, 0.0, 0.4151], ["C", 0.1667, 0.3333, 0.4151], ["C", 0.3333, 0.6667, 0.4151], ["C", 0.3333, 0.1667, 0.4151], ["C", 0.5, 0.5, 0.4151], ["C", 0.6667, 0.8333, 0.4151], ["C", 0.5, 1.0, 0.4151], ["C", 0.6667, 0.3333, 0.4151], ["C", 0.8333, 0.6667, 0.4151], ["C", 0.8333, 0.1667, 0.4151], ["Si", 1.0, 0.5, 0.3742], ["Si", 0.1667, 0.8333, 0.3742], ["Si", 0.0, 0.0, 0.3742], ["Si", 0.1667, 0.3333, 0.3742], ["Si", 0.3333, 0.6667, 0.3742], ["Si", 0.3333, 0.1667, 0.3742], ["Si", 0.5, 0.5, 0.3742], ["Si", 0.6667, 0.8333, 0.3742], ["Si", 0.5, 1.0, 0.3742], ["Si", 0.6667, 0.3333, 0.3742], ["Si", 0.8333, 0.6667, 0.3742], ["Si", 0.8333, 0.1667, 0.3742], ["C", 0.1667, 0.6667, 0.3606], ["C", 0.3333, 0.0, 0.3606], ["C", 0.1667, 0.1667, 0.3606], ["C", 0.3333, 0.5, 0.3606], ["C", 0.5, 0.8333, 0.3606], ["C", 0.5, 0.3333, 0.3606], ["C", 0.6667, 0.6667, 0.3606], ["C", 0.8333, 0.0, 0.3606], ["C", 0.6667, 0.1667, 0.3606], ["C", 0.8333, 0.5, 0.3606], ["C", 0.0, 0.8333, 0.3606], ["C", 0.0, 0.3333, 0.3606], ["H", 0.1667, 0.6667, 0.3375], ["H", 0.3333, 0.0, 0.3375], ["H", 0.1667, 0.1667, 0.3375], ["H", 0.3333, 0.5, 0.3375], ["H", 0.5, 0.8333, 0.3375], ["H", 0.5, 0.3333, 0.3375], ["H", 0.6667, 0.6667, 0.3375], ["H", 0.8333, 0.0, 0.3375], ["H", 0.6667, 0.1667, 0.3375], ["H", 0.8333, 0.5, 0.3375], ["H", 0.0, 0.8333, 0.3375], ["H", 0.0, 0.3333, 0.3375], ["Si", 0.9951, 0.4968, 0.0005], ["Si", 0.1671, 0.8341, 0.0039], ["Si", 0.007, 0.005, 0.9989], ["Si", 0.1636, 0.3364, 0.9998], ["Si", 0.3297, 0.6666, 0.9998], ["Si", 0.3371, 0.1653, 0.9989], ["Si", 0.4979, 0.4986, 0.9976], ["Si", 0.6683, 0.8325, 0.9993], ["Si", 0.5011, 0.9941, 0.9996], ["Si", 0.6658, 0.3326, 0.9994], ["Si", 0.8387, 0.6706, 0.9996], ["Si", 0.8331, 0.1651, 0.9988], ["C", 0.1629, 0.6639, 0.0143], ["C", 0.3364, 0.9998, 0.0138], ["C", 0.1713, 0.1709, 0.0129], ["C", 0.3329, 0.5009, 0.0129], ["C", 0.5, 0.8296, 0.0138], ["C", 0.4998, 0.3336, 0.013], ["C", 0.6672, 0.6649, 0.0125], ["C", 0.8359, 0.0001, 0.0128], ["C", 0.6663, 0.1648, 0.0129], ["C", 0.8319, 0.5005, 0.0137], ["C", 0.0015, 0.8372, 0.0143], ["C", 0.997, 0.3321, 0.014], ["Si", 0.166, 0.6662, 0.0548], ["Si", 0.334, 0.0003, 0.0546], ["Si", 0.1677, 0.1677, 0.0538], ["Si", 0.3337, 0.5002, 0.0538], ["Si", 0.5003, 0.8326, 0.0542], ["Si", 0.4998, 0.3337, 0.0538], ["Si", 0.6664, 0.6659, 0.0536], ["Si", 0.8338, 0.0002, 0.0537], ["Si", 0.6667, 0.1663, 0.0538], ["Si", 0.8327, 0.4999, 0.0542], ["Si", 0.0001, 0.8342, 0.0548], ["Si", 0.9991, 0.3328, 0.0544], ["C", 0.1667, 0.5, 0.0678], ["C", 0.3333, 0.8333, 0.0678], ["C", 0.1667, 1.0, 0.0678], ["C", 0.3333, 0.3333, 0.0678], ["C", 0.5, 0.6667, 0.0678], ["C", 0.5, 0.1667, 0.0678], ["C", 0.6667, 0.5, 0.0678], ["C", 0.8333, 0.8333, 0.0678], ["C", 0.6667, 1.0, 0.0678], ["C", 0.8333, 0.3333, 0.0678], ["C", 0.0, 0.6667, 0.0678], ["C", 0.0, 0.1667, 0.0678], ["Si", 0.1667, 0.5, 0.1087], ["Si", 0.3333, 0.8333, 0.1087], ["Si", 0.1667, 1.0, 0.1087], ["Si", 0.3333, 0.3333, 0.1087], ["Si", 0.5, 0.6667, 0.1087], ["Si", 0.5, 0.1667, 0.1087], ["Si", 0.6667, 0.5, 0.1087], ["Si", 0.8333, 0.8333, 0.1087], ["Si", 0.6667, 1.0, 0.1087], ["Si", 0.8333, 0.3333, 0.1087], ["Si", 0.0, 0.6667, 0.1087], ["Si", 0.0, 0.1667, 0.1087], ["C", 0.1667, 0.6667, 0.1223], ["C", 0.3333, 0.0, 0.1223], ["C", 0.1667, 0.1667, 0.1223], ["C", 0.3333, 0.5, 0.1223], ["C", 0.5, 0.8333, 0.1223], ["C", 0.5, 0.3333, 0.1223], ["C", 0.6667, 0.6667, 0.1223], ["C", 0.8333, 0.0, 0.1223], ["C", 0.6667, 0.1667, 0.1223], ["C", 0.8333, 0.5, 0.1223], ["C", 0.0, 0.8333, 0.1223], ["C", 0.0, 0.3333, 0.1223], ["Si", 0.1667, 0.6667, 0.1631], ["Si", 0.3333, 0.0, 0.1631], ["Si", 0.1667, 0.1667, 0.1631], ["Si", 0.3333, 0.5, 0.1631], ["Si", 0.5, 0.8333, 0.1631], ["Si", 0.5, 0.3333, 0.1631], ["Si", 0.6667, 0.6667, 0.1631], ["Si", 0.8333, 0.0, 0.1631], ["Si", 0.6667, 0.1667, 0.1631], ["Si", 0.8333, 0.5, 0.1631], ["Si", 0.0, 0.8333, 0.1631], ["Si", 0.0, 0.3333, 0.1631], ["C", 1.0, 0.5, 0.1766], ["C", 0.1667, 0.8333, 0.1766], ["C", 0.0, 0.0, 0.1766], ["C", 0.1667, 0.3333, 0.1766], ["C", 0.3333, 0.6667, 0.1766], ["C", 0.3333, 0.1667, 0.1766], ["C", 0.5, 0.5, 0.1766], ["C", 0.6667, 0.8333, 0.1766], ["C", 0.5, 1.0, 0.1766], ["C", 0.6667, 0.3333, 0.1766], ["C", 0.8333, 0.6667, 0.1766], ["C", 0.8333, 0.1667, 0.1766], ["Si", 1.0, 0.5, 0.2174], ["Si", 0.1667, 0.8333, 0.2174], ["Si", 0.0, 0.0, 0.2174], ["Si", 0.1667, 0.3333, 0.2174], ["Si", 0.3333, 0.6667, 0.2174], ["Si", 0.3333, 0.1667, 0.2174], ["Si", 0.5, 0.5, 0.2174], ["Si", 0.6667, 0.8333, 0.2174], ["Si", 0.5, 1.0, 0.2174], ["Si", 0.6667, 0.3333, 0.2174], ["Si", 0.8333, 0.6667, 0.2174], ["Si", 0.8333, 0.1667, 0.2174], ["C", 0.1667, 0.6667, 0.2311], ["C", 0.3333, 0.0, 0.2311], ["C", 0.1667, 0.1667, 0.2311], ["C", 0.3333, 0.5, 0.2311], ["C", 0.5, 0.8333, 0.2311], ["C", 0.5, 0.3333, 0.2311], ["C", 0.6667, 0.6667, 0.2311], ["C", 0.8333, 0.0, 0.2311], ["C", 0.6667, 0.1667, 0.2311], ["C", 0.8333, 0.5, 0.2311], ["C", 0.0, 0.8333, 0.2311], ["C", 0.0, 0.3333, 0.2311], ["H", 0.1667, 0.6667, 0.2542], ["H", 0.3333, 0.0, 0.2542], ["H", 0.1667, 0.1667, 0.2542], ["H", 0.3333, 0.5, 0.2542], ["H", 0.5, 0.8333, 0.2542], ["H", 0.5, 0.3333, 0.2542], ["H", 0.6667, 0.6667, 0.2542], ["H", 0.8333, 0.0, 0.2542], ["H", 0.6667, 0.1667, 0.2542], ["H", 0.8333, 0.5, 0.2542], ["H", 0.0, 0.8333, 0.2542], ["H", 0.0, 0.3333, 0.2542], ["O", 0.6184, 0.9434, 0.8399], ["La", 0.5039, 0.3403, 0.6616], ["O", 0.0551, 0.074, 0.8141], ["O", 0.813, 0.0267, 0.7796], ["O", 0.5094, 0.5199, 0.6296], ["O", 0.771, 0.2418, 0.7049], ["La", 0.8624, 0.8433, 0.7916], ["La", 0.6814, 0.5937, 0.7279], ["O", 0.4754, 0.9951, 0.6278], ["O", 0.6664, 0.7025, 0.9069], ["O", 0.2895, 0.3205, 0.678], ["O", 0.3312, 0.8879, 0.9118], ["O", 0.6675, 0.3172, 0.6297], ["O", 0.1337, 0.7186, 0.8493], ["O", 0.2172, 0.7639, 0.6756], ["O", 0.1329, 0.5182, 0.9136], ["O", 0.2289, 0.5156, 0.8139], ["La", 0.4786, 0.3236, 0.8628], ["O", 0.8185, 0.6594, 0.8361], ["Hf", 0.5932, 0.2168, 0.7273], ["O", 0.1499, 0.343, 0.9647], ["Hf", 0.4216, 0.5424, 0.7961], ["O", 0.4146, 0.7071, 0.8774], ["O", 0.1796, 0.3528, 0.6266], ["O", 0.2279, 0.5168, 0.7099], ["O", 0.9761, 0.4712, 0.7787], ["O", 0.4967, 0.977, 0.965], ["La", 0.5933, 0.0188, 0.7924], ["O", 0.6685, 0.9774, 0.904], ["O", 0.6653, 0.3339, 0.9645], ["O", 0.1566, 0.8342, 0.625], ["La", 0.6382, 0.7569, 0.8612], ["Hf", 0.9743, 0.3368, 0.9348], ["O", 0.2826, 0.1103, 0.8461], ["O", 0.4955, 0.3253, 0.9108], ["La", 0.7747, 0.1674, 0.8683], ["O", 0.1405, 0.9728, 0.6766], ["Hf", 0.3062, 0.9674, 0.6571], ["O", 0.5527, 0.156, 0.8721], ["O", 0.0099, 0.1933, 0.9116], ["O", 0.5135, 0.3465, 0.7134], ["La", 0.8179, 0.0467, 0.7289], ["La", 0.4808, 0.7629, 0.929], ["O", 0.4884, 0.5346, 0.836], ["La", 0.2057, 0.4971, 0.8665], ["La", 0.3937, 0.7545, 0.7247], ["O", 0.7706, 0.2464, 0.8154], ["La", 0.2702, 0.0879, 0.7913], ["O", 0.1758, 0.716, 0.7411], ["O", 0.3449, 0.1549, 0.9639], ["O", 0.9915, 0.4951, 0.9651], ["O", 0.3112, 0.3461, 0.7803], ["La", 0.5531, 0.1396, 0.9287], ["O", 0.9658, 0.9601, 0.6248], ["O", 0.671, 0.8345, 0.9642], ["Hf", 0.975, 0.7432, 0.8645], ["O", 0.2168, 0.0907, 0.7416], ["La", 0.2681, 0.3183, 0.7284], ["O", 0.5443, 0.2058, 0.7714], ["O", 0.8398, 0.169, 0.9634], ["La", 0.2724, 0.2753, 0.9333], ["La", 0.0739, 0.1442, 0.6558], ["O", 0.4899, 0.4936, 0.9623], ["O", 0.6567, 0.8622, 0.6263], ["O", 0.0071, 0.5126, 0.6289], ["O", 0.9742, 0.9316, 0.8737], ["O", 0.5529, 0.6681, 0.6944], ["O", 0.4718, 0.1013, 0.6841], ["La", 0.9917, 0.4615, 0.7271], ["O", 0.0171, 0.2557, 0.8484], ["O", 0.0248, 0.0119, 0.9641], ["O", 0.0223, 0.2633, 0.742], ["O", 0.3101, 0.6716, 0.9652], ["O", 0.0676, 0.8437, 0.7813], ["La", 0.3189, 0.5472, 0.6607], ["O", 0.8529, 0.6672, 0.6278], ["La", 0.693, 0.114, 0.6576], ["La", 0.085, 0.8646, 0.724], ["O", 0.8703, 0.1777, 0.626], ["O", 0.5731, 0.0094, 0.7368], ["O", 0.7559, 0.4259, 0.7423], ["O", 0.2631, 0.3086, 0.8782], ["O", 0.8357, 0.0102, 0.6794], ["La", 0.7071, 0.5263, 0.9311], ["O", 0.8987, 0.6421, 0.6887], ["O", 0.8635, 0.6858, 0.9649], ["O", 0.8557, 0.837, 0.7385], ["O", 0.3326, 0.6845, 0.6248], ["La", 0.8561, 0.9517, 0.9285], ["O", 0.3217, 0.1473, 0.6296], ["O", 0.9376, 0.6616, 0.9028], ["O", 0.424, 0.7101, 0.7732], ["Hf", 0.1058, 0.1279, 0.8563], ["La", 0.7509, 0.7812, 0.6583], ["La", 0.1301, 0.7207, 0.9378], ["O", 0.3582, 0.9335, 0.8084], ["La", 0.1818, 0.6988, 0.7936], ["O", 0.8069, 0.3125, 0.9111], ["La", 0.7461, 0.4235, 0.7924], ["La", 0.3859, 0.9143, 0.8616], ["O", 0.6286, 0.5927, 0.7775], ["La", 0.0072, 0.2725, 0.7965], ["Hf", 0.0181, 0.6707, 0.653]]}, "structure_after_r2scan": {"lattice_angstrom": [[9.228, 5.328, 0.0], [-9.228, 5.328, 0.0], [0.0, 0.0, 46.317]], "sites_fractional": [["Si", 0.0015, 0.5002, 0.5923], ["Si", 0.1645, 0.8322, 0.5892], ["Si", 0.991, 0.9897, 0.5902], ["Si", 0.1699, 0.339, 0.5914], ["Si", 0.3331, 0.6705, 0.5906], ["Si", 0.3293, 0.1625, 0.5931], ["Si", 0.5024, 0.5055, 0.5935], ["Si", 0.6637, 0.8408, 0.5913], ["Si", 0.4947, 0.9969, 0.5919], ["Si", 0.6678, 0.3288, 0.5939], ["Si", 0.8362, 0.6653, 0.5915], ["Si", 0.8425, 0.169, 0.591], ["C", 0.1644, 0.6657, 0.5774], ["C", 0.3317, 0.0005, 0.5778], ["C", 0.1634, 0.1646, 0.5796], ["C", 0.3371, 0.5032, 0.5781], ["C", 0.4979, 0.8352, 0.5771], ["C", 0.4995, 0.3331, 0.5808], ["C", 0.6693, 0.6708, 0.5797], ["C", 0.8322, 0.0002, 0.5767], ["C", 0.6676, 0.1639, 0.5795], ["C", 0.8319, 0.4965, 0.5791], ["C", 0.9984, 0.8295, 0.5765], ["C", 0.0037, 0.3376, 0.5777], ["Si", 0.1658, 0.6659, 0.537], ["Si", 0.3333, 0.0003, 0.5372], ["Si", 0.1662, 0.1662, 0.5379], ["Si", 0.3343, 0.5006, 0.5375], ["Si", 0.4998, 0.834, 0.537], ["Si", 0.4997, 0.3333, 0.5385], ["Si", 0.6671, 0.6674, 0.538], ["Si", 0.8327, 0.9999, 0.5368], ["Si", 0.6668, 0.1659, 0.538], ["Si", 0.833, 0.499, 0.5378], ["Si", 0.9993, 0.8322, 0.5365], ["Si", 0.0007, 0.3346, 0.5372], ["C", 0.1667, 0.5, 0.5238], ["C", 0.3333, 0.8333, 0.5238], ["C", 0.1667, 1.0, 0.5238], ["C", 0.3333, 0.3333, 0.5238], ["C", 0.5, 0.6667, 0.5238], ["C", 0.5, 0.1667, 0.5238], ["C", 0.6667, 0.5, 0.5238], ["C", 0.8333, 0.8333, 0.5238], ["C", 0.6667, 1.0, 0.5238], ["C", 0.8333, 0.3333, 0.5238], ["C", 0.0, 0.6667, 0.5238], ["C", 0.0, 0.1667, 0.5238], ["Si", 0.1667, 0.5, 0.4829], ["Si", 0.3333, 0.8333, 0.4829], ["Si", 0.1667, 1.0, 0.4829], ["Si", 0.3333, 0.3333, 0.4829], ["Si", 0.5, 0.6667, 0.4829], ["Si", 0.5, 0.1667, 0.4829], ["Si", 0.6667, 0.5, 0.4829], ["Si", 0.8333, 0.8333, 0.4829], ["Si", 0.6667, 1.0, 0.4829], ["Si", 0.8333, 0.3333, 0.4829], ["Si", 0.0, 0.6667, 0.4829], ["Si", 0.0, 0.1667, 0.4829], ["C", 0.1667, 0.6667, 0.4693], ["C", 0.3333, 0.0, 0.4693], ["C", 0.1667, 0.1667, 0.4693], ["C", 0.3333, 0.5, 0.4693], ["C", 0.5, 0.8333, 0.4693], ["C", 0.5, 0.3333, 0.4693], ["C", 0.6667, 0.6667, 0.4693], ["C", 0.8333, 0.0, 0.4693], ["C", 0.6667, 0.1667, 0.4693], ["C", 0.8333, 0.5, 0.4693], ["C", 0.0, 0.8333, 0.4693], ["C", 0.0, 0.3333, 0.4693], ["Si", 0.1667, 0.6667, 0.4286], ["Si", 0.3333, 0.0, 0.4286], ["Si", 0.1667, 0.1667, 0.4286], ["Si", 0.3333, 0.5, 0.4286], ["Si", 0.5, 0.8333, 0.4286], ["Si", 0.5, 0.3333, 0.4286], ["Si", 0.6667, 0.6667, 0.4286], ["Si", 0.8333, 0.0, 0.4286], ["Si", 0.6667, 0.1667, 0.4286], ["Si", 0.8333, 0.5, 0.4286], ["Si", 0.0, 0.8333, 0.4286], ["Si", 0.0, 0.3333, 0.4286], ["C", 1.0, 0.5, 0.4151], ["C", 0.1667, 0.8333, 0.4151], ["C", 0.0, 0.0, 0.4151], ["C", 0.1667, 0.3333, 0.4151], ["C", 0.3333, 0.6667, 0.4151], ["C", 0.3333, 0.1667, 0.4151], ["C", 0.5, 0.5, 0.4151], ["C", 0.6667, 0.8333, 0.4151], ["C", 0.5, 1.0, 0.4151], ["C", 0.6667, 0.3333, 0.4151], ["C", 0.8333, 0.6667, 0.4151], ["C", 0.8333, 0.1667, 0.4151], ["Si", 1.0, 0.5, 0.3742], ["Si", 0.1667, 0.8333, 0.3742], ["Si", 0.0, 0.0, 0.3742], ["Si", 0.1667, 0.3333, 0.3742], ["Si", 0.3333, 0.6667, 0.3742], ["Si", 0.3333, 0.1667, 0.3742], ["Si", 0.5, 0.5, 0.3742], ["Si", 0.6667, 0.8333, 0.3742], ["Si", 0.5, 1.0, 0.3742], ["Si", 0.6667, 0.3333, 0.3742], ["Si", 0.8333, 0.6667, 0.3742], ["Si", 0.8333, 0.1667, 0.3742], ["C", 0.1667, 0.6667, 0.3606], ["C", 0.3333, 0.0, 0.3606], ["C", 0.1667, 0.1667, 0.3606], ["C", 0.3333, 0.5, 0.3606], ["C", 0.5, 0.8333, 0.3606], ["C", 0.5, 0.3333, 0.3606], ["C", 0.6667, 0.6667, 0.3606], ["C", 0.8333, 0.0, 0.3606], ["C", 0.6667, 0.1667, 0.3606], ["C", 0.8333, 0.5, 0.3606], ["C", 0.0, 0.8333, 0.3606], ["C", 0.0, 0.3333, 0.3606], ["H", 0.1667, 0.6667, 0.3375], ["H", 0.3333, 0.0, 0.3375], ["H", 0.1667, 0.1667, 0.3375], ["H", 0.3333, 0.5, 0.3375], ["H", 0.5, 0.8333, 0.3375], ["H", 0.5, 0.3333, 0.3375], ["H", 0.6667, 0.6667, 0.3375], ["H", 0.8333, 0.0, 0.3375], ["H", 0.6667, 0.1667, 0.3375], ["H", 0.8333, 0.5, 0.3375], ["H", 0.0, 0.8333, 0.3375], ["H", 0.0, 0.3333, 0.3375], ["Si", 0.9932, 0.4941, 0.0004], ["Si", 0.167, 0.8346, 0.0092], ["Si", 0.0067, 0.0051, 0.999], ["Si", 0.1636, 0.3356, 0.9999], ["Si", 0.331, 0.6671, 0.9997], ["Si", 0.336, 0.1659, 0.999], ["Si", 0.4972, 0.4981, 0.9978], ["Si", 0.6681, 0.8317, 0.9992], ["Si", 0.5021, 0.9939, 0.9995], ["Si", 0.6651, 0.332, 0.9994], ["Si", 0.8388, 0.6684, 0.9997], ["Si", 0.8325, 0.1643, 0.9989], ["C", 0.1625, 0.664, 0.0139], ["C", 0.3365, 0.9998, 0.0137], ["C", 0.1705, 0.1702, 0.013], ["C", 0.3325, 0.501, 0.0128], ["C", 0.5004, 0.8296, 0.0138], ["C", 0.4993, 0.333, 0.013], ["C", 0.6678, 0.6645, 0.0122], ["C", 0.8356, 0.9994, 0.0127], ["C", 0.666, 0.1646, 0.0129], ["C", 0.8318, 0.4993, 0.0137], ["C", 0.0011, 0.8366, 0.0144], ["C", 0.9971, 0.3313, 0.0139], ["Si", 0.1657, 0.6653, 0.0554], ["Si", 0.3348, 0.0011, 0.0552], ["Si", 0.1675, 0.1681, 0.0538], ["Si", 0.334, 0.5002, 0.0537], ["Si", 0.5008, 0.8325, 0.0541], ["Si", 0.4996, 0.3339, 0.0537], ["Si", 0.6661, 0.6653, 0.0535], ["Si", 0.8338, 0.0004, 0.0536], ["Si", 0.667, 0.1662, 0.0537], ["Si", 0.8321, 0.4991, 0.0542], ["Si", 0.9991, 0.834, 0.0554], ["Si", 0.9986, 0.3322, 0.0543], ["C", 0.1667, 0.5, 0.0678], ["C", 0.3333, 0.8333, 0.0678], ["C", 0.1667, 1.0, 0.0678], ["C", 0.3333, 0.3333, 0.0678], ["C", 0.5, 0.6667, 0.0678], ["C", 0.5, 0.1667, 0.0678], ["C", 0.6667, 0.5, 0.0678], ["C", 0.8333, 0.8333, 0.0678], ["C", 0.6667, 1.0, 0.0678], ["C", 0.8333, 0.3333, 0.0678], ["C", 0.0, 0.6667, 0.0678], ["C", 0.0, 0.1667, 0.0678], ["Si", 0.1667, 0.5, 0.1087], ["Si", 0.3333, 0.8333, 0.1087], ["Si", 0.1667, 1.0, 0.1087], ["Si", 0.3333, 0.3333, 0.1087], ["Si", 0.5, 0.6667, 0.1087], ["Si", 0.5, 0.1667, 0.1087], ["Si", 0.6667, 0.5, 0.1087], ["Si", 0.8333, 0.8333, 0.1087], ["Si", 0.6667, 1.0, 0.1087], ["Si", 0.8333, 0.3333, 0.1087], ["Si", 0.0, 0.6667, 0.1087], ["Si", 0.0, 0.1667, 0.1087], ["C", 0.1667, 0.6667, 0.1223], ["C", 0.3333, 0.0, 0.1223], ["C", 0.1667, 0.1667, 0.1223], ["C", 0.3333, 0.5, 0.1223], ["C", 0.5, 0.8333, 0.1223], ["C", 0.5, 0.3333, 0.1223], ["C", 0.6667, 0.6667, 0.1223], ["C", 0.8333, 0.0, 0.1223], ["C", 0.6667, 0.1667, 0.1223], ["C", 0.8333, 0.5, 0.1223], ["C", 0.0, 0.8333, 0.1223], ["C", 0.0, 0.3333, 0.1223], ["Si", 0.1667, 0.6667, 0.1631], ["Si", 0.3333, 0.0, 0.1631], ["Si", 0.1667, 0.1667, 0.1631], ["Si", 0.3333, 0.5, 0.1631], ["Si", 0.5, 0.8333, 0.1631], ["Si", 0.5, 0.3333, 0.1631], ["Si", 0.6667, 0.6667, 0.1631], ["Si", 0.8333, 0.0, 0.1631], ["Si", 0.6667, 0.1667, 0.1631], ["Si", 0.8333, 0.5, 0.1631], ["Si", 0.0, 0.8333, 0.1631], ["Si", 0.0, 0.3333, 0.1631], ["C", 1.0, 0.5, 0.1766], ["C", 0.1667, 0.8333, 0.1766], ["C", 0.0, 0.0, 0.1766], ["C", 0.1667, 0.3333, 0.1766], ["C", 0.3333, 0.6667, 0.1766], ["C", 0.3333, 0.1667, 0.1766], ["C", 0.5, 0.5, 0.1766], ["C", 0.6667, 0.8333, 0.1766], ["C", 0.5, 1.0, 0.1766], ["C", 0.6667, 0.3333, 0.1766], ["C", 0.8333, 0.6667, 0.1766], ["C", 0.8333, 0.1667, 0.1766], ["Si", 1.0, 0.5, 0.2174], ["Si", 0.1667, 0.8333, 0.2174], ["Si", 0.0, 0.0, 0.2174], ["Si", 0.1667, 0.3333, 0.2174], ["Si", 0.3333, 0.6667, 0.2174], ["Si", 0.3333, 0.1667, 0.2174], ["Si", 0.5, 0.5, 0.2174], ["Si", 0.6667, 0.8333, 0.2174], ["Si", 0.5, 1.0, 0.2174], ["Si", 0.6667, 0.3333, 0.2174], ["Si", 0.8333, 0.6667, 0.2174], ["Si", 0.8333, 0.1667, 0.2174], ["C", 0.1667, 0.6667, 0.2311], ["C", 0.3333, 0.0, 0.2311], ["C", 0.1667, 0.1667, 0.2311], ["C", 0.3333, 0.5, 0.2311], ["C", 0.5, 0.8333, 0.2311], ["C", 0.5, 0.3333, 0.2311], ["C", 0.6667, 0.6667, 0.2311], ["C", 0.8333, 0.0, 0.2311], ["C", 0.6667, 0.1667, 0.2311], ["C", 0.8333, 0.5, 0.2311], ["C", 0.0, 0.8333, 0.2311], ["C", 0.0, 0.3333, 0.2311], ["H", 0.1667, 0.6667, 0.2542], ["H", 0.3333, 0.0, 0.2542], ["H", 0.1667, 0.1667, 0.2542], ["H", 0.3333, 0.5, 0.2542], ["H", 0.5, 0.8333, 0.2542], ["H", 0.5, 0.3333, 0.2542], ["H", 0.6667, 0.6667, 0.2542], ["H", 0.8333, 0.0, 0.2542], ["H", 0.6667, 0.1667, 0.2542], ["H", 0.8333, 0.5, 0.2542], ["H", 0.0, 0.8333, 0.2542], ["H", 0.0, 0.3333, 0.2542], ["O", 0.6244, 0.9388, 0.84], ["La", 0.5047, 0.3366, 0.6606], ["O", 0.0597, 0.0697, 0.8133], ["O", 0.8142, 0.0211, 0.7792], ["O", 0.5108, 0.5194, 0.6295], ["O", 0.7704, 0.2365, 0.7044], ["La", 0.8654, 0.8385, 0.7906], ["La", 0.6869, 0.5913, 0.7267], ["O", 0.4752, 0.9942, 0.6276], ["O", 0.6656, 0.7033, 0.9074], ["O", 0.2899, 0.3164, 0.6776], ["O", 0.3266, 0.8794, 0.9117], ["O", 0.6683, 0.315, 0.6294], ["O", 0.1334, 0.7092, 0.8492], ["O", 0.2171, 0.7631, 0.676], ["O", 0.1352, 0.5143, 0.9134], ["O", 0.2301, 0.5079, 0.8135], ["La", 0.4814, 0.32, 0.8628], ["O", 0.8168, 0.6485, 0.836], ["Hf", 0.5931, 0.2123, 0.7268], ["O", 0.1499, 0.3398, 0.9647], ["Hf", 0.4242, 0.5369, 0.7955], ["O", 0.4154, 0.7019, 0.877], ["O", 0.1798, 0.3526, 0.6265], ["O", 0.2313, 0.5116, 0.7097], ["O", 0.9777, 0.4647, 0.7782], ["O", 0.496, 0.9773, 0.9649], ["La", 0.5953, 0.0133, 0.7923], ["O", 0.6666, 0.9784, 0.9049], ["O", 0.6663, 0.3352, 0.9645], ["O", 0.1562, 0.8318, 0.6249], ["La", 0.6394, 0.7507, 0.861], ["Hf", 0.9759, 0.3322, 0.9348], ["O", 0.2871, 0.1065, 0.8454], ["O", 0.5, 0.3261, 0.9109], ["La", 0.7778, 0.1643, 0.8679], ["O", 0.1401, 0.9719, 0.6761], ["Hf", 0.3062, 0.9652, 0.6568], ["O", 0.5545, 0.152, 0.8721], ["O", 0.0112, 0.1902, 0.9118], ["O", 0.518, 0.346, 0.7124], ["La", 0.8164, 0.0399, 0.7282], ["La", 0.479, 0.7624, 0.9289], ["O", 0.4907, 0.529, 0.8353], ["La", 0.207, 0.4907, 0.8659], ["La", 0.3941, 0.7502, 0.7242], ["O", 0.7725, 0.2418, 0.8154], ["La", 0.2751, 0.0821, 0.7906], ["O", 0.1761, 0.7085, 0.7409], ["O", 0.3422, 0.1533, 0.9641], ["O", 0.9916, 0.4908, 0.9651], ["O", 0.3156, 0.3414, 0.7794], ["La", 0.5616, 0.1415, 0.9288], ["O", 0.9643, 0.9566, 0.6245], ["O", 0.6695, 0.8318, 0.9641], ["Hf", 0.9743, 0.7348, 0.8639], ["O", 0.2365, 0.086, 0.7405], ["La", 0.2704, 0.3099, 0.7276], ["O", 0.5474, 0.2013, 0.7713], ["O", 0.8385, 0.1669, 0.9634], ["La", 0.2762, 0.2765, 0.9335], ["La", 0.0746, 0.1426, 0.6547], ["O", 0.4876, 0.4919, 0.9623], ["O", 0.6561, 0.8612, 0.6262], ["O", 0.0067, 0.5114, 0.6286], ["O", 0.9763, 0.9248, 0.8726], ["O", 0.5573, 0.6691, 0.694], ["O", 0.473, 0.0982, 0.6837], ["La", 0.9942, 0.4545, 0.7269], ["O", 0.0196, 0.2489, 0.8481], ["O", 0.0243, 0.0073, 0.9642], ["O", 0.0237, 0.2547, 0.741], ["O", 0.308, 0.6732, 0.9653], ["O", 0.0712, 0.8393, 0.7807], ["La", 0.3218, 0.5448, 0.66], ["O", 0.8533, 0.6646, 0.6275], ["La", 0.6928, 0.1115, 0.6566], ["La", 0.0896, 0.8601, 0.7232], ["O", 0.8714, 0.177, 0.6257], ["O", 0.5733, 0.0039, 0.7365], ["O", 0.7575, 0.4207, 0.7418], ["O", 0.2641, 0.3016, 0.8783], ["O", 0.8371, 0.0089, 0.6788], ["La", 0.704, 0.5291, 0.9321], ["O", 0.896, 0.6414, 0.6881], ["O", 0.8707, 0.6859, 0.9651], ["O", 0.8613, 0.8351, 0.7382], ["O", 0.3318, 0.6839, 0.625], ["La", 0.8554, 0.9517, 0.9291], ["O", 0.3204, 0.1448, 0.6293], ["O", 0.9315, 0.6526, 0.902], ["O", 0.4257, 0.7046, 0.7729], ["Hf", 0.1095, 0.1211, 0.8554], ["La", 0.7525, 0.7797, 0.6574], ["La", 0.124, 0.7085, 0.9362], ["O", 0.3605, 0.9263, 0.8083], ["La", 0.184, 0.692, 0.7933], ["O", 0.8108, 0.3094, 0.9108], ["La", 0.7474, 0.4186, 0.792], ["La", 0.3875, 0.9097, 0.8616], ["O", 0.6325, 0.59, 0.777], ["La", 0.0088, 0.266, 0.7962], ["Hf", 0.0179, 0.6686, 0.6524]]}, "definitions": "The barrier for holes is the channel's valence edge less the insulator's, and that for electrons is the insulator's conduction edge less the channel's. By our own rule, the glass's valence edge passes over one filled level for every 20 anions, which in oxides usually puts it 0.2 to 0.7 eV under the highest, and with nitrogen can put it further. Its conduction edge passes over up to as many empty levels that are spread over fewer than ten atoms.", "run_times": ["r²SCAN and HSE06 on the channel's crystal (8 atoms): 8 s on 16 vCPUs (Intel Xeon).", "melt, quench and vibrations of the glass with PET-MAD, 6 runs (91 atoms): 1,328 to 1,493 s each on 4 vCPUs (AMD EPYC).", "r²SCAN relaxation of the glass in the DFT code, 6 runs (91 atoms): 168 to 348 s each on 16 vCPUs (AMD EPYC, Intel Xeon).", "levels of the glass in the DFT code, once with HSE06 and twice with dielectric-dependent PBE0, 6 runs (91 atoms): 283 to 843 s each on 16 vCPUs (AMD EPYC, Intel Xeon).", "melt and quench of the insulator on the channel with PET-MAD, 10 runs (271 atoms): 712 to 1,707 s each on 16 vCPUs (AMD EPYC, Intel Xeon).", "r²SCAN relaxation of the stack in the DFT code, 10 runs (367 atoms): 239 to 702 s each on 16 vCPUs (AMD EPYC, Intel Xeon)."]}